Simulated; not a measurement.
{"formula": "BaAl2S4", "space_group": "Cccm", "property": "shifts of the vibrations at Γ with pressure", "method": {"name": "harmonic modes at Γ, from force constants by displacements in r²SCAN+rVV10, in cells with 2% less and more volume, with the shape and atoms relaxed", "program": "The DFT code, with our own scripts for the modes and their slopes", "known_error": "In our tests on 14 insulators without moments, half of 62 measured slopes, all under 10 cm⁻¹ per GPa, were met within 0.4, and nine in ten within 1.1."}, "notes": ["A Grüneisen parameter is −d ln ν/d ln V, and a slope is that times the frequency over the bulk modulus, both at zero pressure and 0 K.", "Under 50 cm⁻¹ neither a Grüneisen parameter nor a slope counts as a value, since a small error in the forces can change them much.", "In our tests, two codes' Grüneisen parameters differed by up to 0.15 for lines above 170 cm⁻¹, and mostly by up to 0.4 for those from 90 to 150, and none under 90 was compared. For a line near 90 cm⁻¹ that pressure softens fast, they were −5.9 and −4.4.", "Polar modes are taken at their transverse frequencies.", "The remaining notes are on the crystal's structure and ground state.", "The gap in r²SCAN+rVV10 is typically 20 to 30% too narrow, by our tests."], "structure": {"cell": {"a": 5.913, "b": 10.923, "c": 10.963}, "sites": [["Ba", "4a", 0, 0, 0.25], ["Al", "8l", 0.0007, 0.2582, 0], ["S", "8k", 0.25, 0.25, 0.1562], ["S", "8l", 0.238, 0.9061, 0]], "relaxed_in": "r²SCAN+rVV10", "starting_structure": "a calculated one from the Alexandria database"}, "values": {"highest_mode_slope_cm-1_per_GPa": 6.6, "highest_mode_gruneisen_parameter": 0.48, "least_gruneisen_parameter_of_modes_from_50_cm-1": 0.12, "modes": [{"frequency_cm-1": 37, "symmetry": "B3g", "allowed_in": "Raman", "gruneisen_parameter": null, "slope_cm-1_per_GPa": null, "kinetic_energy_and_motion": "Ba 89%"}, {"frequency_cm-1": 70, "symmetry": "B2g", "allowed_in": "Raman", "gruneisen_parameter": 1.6, "slope_cm-1_per_GPa": 2.9, "kinetic_energy_and_motion": "Ba 84%, S 15%"}, {"frequency_cm-1": 73, "symmetry": "B3u", "allowed_in": "infrared", "gruneisen_parameter": 1.1, "slope_cm-1_per_GPa": 2.1, "kinetic_energy_and_motion": "S 45%, Ba 40%, Al 15%"}, {"frequency_cm-1": 79, "symmetry": "B2u", "allowed_in": "infrared", "gruneisen_parameter": 1.8, "slope_cm-1_per_GPa": 3.8, "kinetic_energy_and_motion": "S 68%, Al 32%"}, {"frequency_cm-1": 85, "symmetry": "B3u", "allowed_in": "infrared", "gruneisen_parameter": 2.4, "slope_cm-1_per_GPa": 5.4, "kinetic_energy_and_motion": "S 55%, Al 30%"}, {"frequency_cm-1": 105, "symmetry": "Au", "allowed_in": "neither Raman nor infrared", "gruneisen_parameter": 1.8, "slope_cm-1_per_GPa": 4.9, "kinetic_energy_and_motion": "S 61%, Al 39%"}, {"frequency_cm-1": 116, "symmetry": "B1g", "allowed_in": "Raman", "gruneisen_parameter": 1.6, "slope_cm-1_per_GPa": 4.9, "kinetic_energy_and_motion": "Ba 99%"}, {"frequency_cm-1": 117, "symmetry": "B2u", "allowed_in": "infrared", "gruneisen_parameter": 2.3, "slope_cm-1_per_GPa": 7.2, "kinetic_energy_and_motion": "Ba 54%, S 30%, Al 15%"}, {"frequency_cm-1": 120, "symmetry": "B1u", "allowed_in": "infrared", "gruneisen_parameter": 2.1, "slope_cm-1_per_GPa": 6.8, "kinetic_energy_and_motion": "Ba 54%, S 30%, Al 16%"}, {"frequency_cm-1": 131, "symmetry": "B3g", "allowed_in": "Raman", "gruneisen_parameter": 0.8, "slope_cm-1_per_GPa": 2.9, "kinetic_energy_and_motion": "S 79%, Al 16%"}, {"frequency_cm-1": 138, "symmetry": "B2g", "allowed_in": "Raman", "gruneisen_parameter": 2.0, "slope_cm-1_per_GPa": 7.4, "kinetic_energy_and_motion": "S 86%"}, {"frequency_cm-1": 158, "symmetry": "B3g", "allowed_in": "Raman", "gruneisen_parameter": 1.4, "slope_cm-1_per_GPa": 6.0, "kinetic_energy_and_motion": "S 82%"}, {"frequency_cm-1": 167, "symmetry": "B2g", "allowed_in": "Raman", "gruneisen_parameter": 0.6, "slope_cm-1_per_GPa": 2.8, "kinetic_energy_and_motion": "S 75%, Al 23%"}, {"frequency_cm-1": 178, "symmetry": "B1g", "allowed_in": "Raman", "gruneisen_parameter": 0.13, "slope_cm-1_per_GPa": 0.6, "kinetic_energy_and_motion": "S 50%, Al 49%"}, {"frequency_cm-1": 181, "symmetry": "Ag", "allowed_in": "Raman", "gruneisen_parameter": 0.12, "slope_cm-1_per_GPa": 0.6, "kinetic_energy_and_motion": "S 51%, Al 49%"}, {"frequency_cm-1": 192, "symmetry": "B3g", "allowed_in": "Raman", "gruneisen_parameter": 1.27, "slope_cm-1_per_GPa": 6.5, "kinetic_energy_and_motion": "S 85%, Al 15%"}, {"frequency_cm-1": 199, "symmetry": "B2g", "allowed_in": "Raman", "gruneisen_parameter": 1.4, "slope_cm-1_per_GPa": 7.4, "kinetic_energy_and_motion": "S 75%, Al 21%"}, {"frequency_cm-1": 209, "symmetry": "Au", "allowed_in": "neither Raman nor infrared", "gruneisen_parameter": 0.85, "slope_cm-1_per_GPa": 4.7, "kinetic_energy_and_motion": "S 98%"}, {"frequency_cm-1": 209, "symmetry": "B3u", "allowed_in": "infrared", "gruneisen_parameter": 0.9, "slope_cm-1_per_GPa": 5.0, "kinetic_energy_and_motion": "S 91%"}, {"frequency_cm-1": 210, "symmetry": "B2u", "allowed_in": "infrared", "gruneisen_parameter": 0.93, "slope_cm-1_per_GPa": 5.2, "kinetic_energy_and_motion": "S 92%"}, {"frequency_cm-1": 212, "symmetry": "B1u", "allowed_in": "infrared", "gruneisen_parameter": 0.91, "slope_cm-1_per_GPa": 5.1, "kinetic_energy_and_motion": "S 92%"}, {"frequency_cm-1": 290, "symmetry": "Ag", "allowed_in": "Raman", "gruneisen_parameter": 0.21, "slope_cm-1_per_GPa": 1.6, "kinetic_energy_and_motion": "S 72%, Al 28%"}, {"frequency_cm-1": 291, "symmetry": "B1g", "allowed_in": "Raman", "gruneisen_parameter": 0.18, "slope_cm-1_per_GPa": 1.4, "kinetic_energy_and_motion": "S 75%, Al 25%"}, {"frequency_cm-1": 313, "symmetry": "B3u", "allowed_in": "infrared", "gruneisen_parameter": 0.34, "slope_cm-1_per_GPa": 2.8, "kinetic_energy_and_motion": "S 100%"}, {"frequency_cm-1": 319, "symmetry": "B2u", "allowed_in": "infrared", "gruneisen_parameter": 0.41, "slope_cm-1_per_GPa": 3.5, "kinetic_energy_and_motion": "S 99%"}, {"frequency_cm-1": 358, "symmetry": "B1g", "allowed_in": "Raman", "gruneisen_parameter": 0.25, "slope_cm-1_per_GPa": 2.4, "kinetic_energy_and_motion": "S 75%, Al 25%; stretches Al–S"}, {"frequency_cm-1": 359, "symmetry": "Ag", "allowed_in": "Raman", "gruneisen_parameter": 0.26, "slope_cm-1_per_GPa": 2.5, "kinetic_energy_and_motion": "S 73%, Al 27%; stretches Al–S"}, {"frequency_cm-1": 366, "symmetry": "B3g", "allowed_in": "Raman", "gruneisen_parameter": 0.56, "slope_cm-1_per_GPa": 5.4, "kinetic_energy_and_motion": "Al 57%, S 43%; stretches Al–S"}, {"frequency_cm-1": 373, "symmetry": "B2g", "allowed_in": "Raman", "gruneisen_parameter": 0.62, "slope_cm-1_per_GPa": 6.1, "kinetic_energy_and_motion": "Al 51%, S 49%; stretches Al–S"}, {"frequency_cm-1": 380, "symmetry": "Ag", "allowed_in": "Raman", "gruneisen_parameter": 0.67, "slope_cm-1_per_GPa": 6.8, "kinetic_energy_and_motion": "S 76%, Al 24%; stretches Al–S"}, {"frequency_cm-1": 380, "symmetry": "B1g", "allowed_in": "Raman", "gruneisen_parameter": 0.7, "slope_cm-1_per_GPa": 7.1, "kinetic_energy_and_motion": "S 74%, Al 26%; stretches Al–S"}, {"frequency_cm-1": 399, "symmetry": "B3u", "allowed_in": "infrared", "gruneisen_parameter": 0.24, "slope_cm-1_per_GPa": 2.6, "kinetic_energy_and_motion": "Al 67%, S 33%; stretches Al–S"}, {"frequency_cm-1": 401, "symmetry": "B2u", "allowed_in": "infrared", "gruneisen_parameter": 0.25, "slope_cm-1_per_GPa": 2.7, "kinetic_energy_and_motion": "Al 65%, S 35%; stretches Al–S"}, {"frequency_cm-1": 454, "symmetry": "B1u", "allowed_in": "infrared", "gruneisen_parameter": 0.35, "slope_cm-1_per_GPa": 4.2, "kinetic_energy_and_motion": "Al 61%, S 39%; stretches Al–S"}, {"frequency_cm-1": 462, "symmetry": "B3u", "allowed_in": "infrared", "gruneisen_parameter": 0.52, "slope_cm-1_per_GPa": 6.4, "kinetic_energy_and_motion": "Al 64%, S 36%; stretches Al–S"}, {"frequency_cm-1": 462, "symmetry": "B2u", "allowed_in": "infrared", "gruneisen_parameter": 0.53, "slope_cm-1_per_GPa": 6.5, "kinetic_energy_and_motion": "Al 63%, S 37%; stretches Al–S"}, {"frequency_cm-1": 497, "symmetry": "Au", "allowed_in": "neither Raman nor infrared", "gruneisen_parameter": 0.37, "slope_cm-1_per_GPa": 4.9, "kinetic_energy_and_motion": "Al 60%, S 40%; stretches Al–S"}, {"frequency_cm-1": 518, "symmetry": "Ag", "allowed_in": "Raman", "gruneisen_parameter": 0.49, "slope_cm-1_per_GPa": 6.7, "kinetic_energy_and_motion": "Al 71%, S 29%; stretches Al–S"}, {"frequency_cm-1": 522, "symmetry": "B1g", "allowed_in": "Raman", "gruneisen_parameter": 0.48, "slope_cm-1_per_GPa": 6.6, "kinetic_energy_and_motion": "Al 75%, S 25%; stretches Al–S"}], "bulk_modulus_GPa": 38, "percent_change_of_axes_for_1_percent_of_volume": {"a": 0.19, "b": 0.42, "c": 0.39}}, "ground_state": {"method": "r²SCAN+rVV10", "program": "dft", "energy_above_hull_meV_per_atom": 0, "magnetic_order": "none"}, "notes_on_the_results": {"notes": ["A separate calculation of its harmonic spectrum, by frozen waves, found no imaginary mode at its own wavevectors."]}, "run_times": {"this_property": ["r²SCAN+rVV10 relaxation in a fixed cell, 6 runs (14 atoms, 120 k-points): from 8 s (1 step) to 21 s (4 steps) on 16 vCPUs (AMD EPYC), summing to 78 s.", "r²SCAN+rVV10 finite-difference Γ-point phonons with their ground state, 3 runs (14 atoms, 32 k-points): 43 to 70 s each on 16 vCPUs (Intel Xeon), summing to 2.7 min.", "Together these used 64 vCPU-minutes."]}}